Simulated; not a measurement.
{"formula": "GaRh2O6", "space_group": "P4_2/mnm", "property": "altermagnetism and spin splitting", "method": {"name": "r²SCAN", "program": "dft", "known_error": "Its classing of a given order agreed with a second analysis for all 137 antiferromagnets in our tests, so it is as sure as the calculated order and structure."}, "notes": ["These values belong to the calculated collinear order, which may well not be the real one, and another order would have others.", "The remaining notes are on the crystal's structure and ground state.", "Without a U, r²SCAN can turn an insulating oxide or halide with moments into a metal.", "r²SCAN can give a metal moments that are too large, or that the real one lacks, and can choose the wrong order."], "caution": "Some of these results are doubtful; see the notes after them.", "values": {"is_altermagnet": false, "largest_spin_moment_within_a_sphere_μB": 0.37, "best_other_order_less_best_altermagnet_meV_per_magnetic_atom": -0.2}, "structure": {"cell": {"a": 4.483, "c": 9.175}, "sites": [["Ga", "2a", 0, 0, 0], ["Rh", "4e", 0, 0, 0.3322], ["O", "4f", 0.3071, 0.3071, 0], ["O", "8j", 0.3047, 0.3047, 0.3343]], "relaxed_in": "r²SCAN", "starting_structure": "a calculated one from the Alexandria database"}, "ground_state": {"method": "r²SCAN", "program": "dft", "energy_above_hull_meV_per_atom": 54, "magnetic_order": "antiferromagnetic"}, "notes_on_the_results": {"notes": ["In the calculated order, spins are parallel out to 3.08 Å, and opposed in half of the Rh–Rh pairs at 3.51 Å and in all at 4.48 Å. The real crystal's pattern can be another.", "It isn't an altermagnet, since a translation takes one spin's atoms to the other's, which makes the two spins' bands the same at every k-point. Of the orders that were searched, the best altermagnet lies within 4 meV per Rh of it, which is too close to rank. That compares the best order of each sort on the structure and k-points of the search's rougher runs, and so leaves out what each gains by relaxing.", "The remaining notes are on the crystal's structure and ground state.", "The ground state leaves out spin–orbit coupling, which is strong on Rh, and can change or remove the moments, and with them the order and any gap."]}}